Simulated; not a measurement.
{"formula": "LaNi2Ge", "space_group": "P6_3/mmc", "property": "relaxed structure and formation energy", "method": {"name": "r²SCAN", "program": "dft", "known_error": "On alloys and other crystals with few anions or none in our tests, it missed measured formation enthalpies by 0.05 eV per atom and volumes by 1.5% on average. Its competing phases and elements may have used any of our builds. Put on one zero, their energies agreed within 0.13 meV per atom in nine of ten, but about one magnetic run in fifty ended in another state."}, "notes": ["A learned potential took the relaxation's first steps, and DFT finished it. No distortion of lower symmetry was looked for, except any that an order of spins or orbitals brings, so the crystal may be unstable against one.", "The hull is built from a list of measured and predicted phases of these elements, in the same method. Most of those were relaxed by a learned potential and then loosely by DFT, which in a few left the potential's cell as it was.", "In our tests the cohesive energies of 22 transition metals missed by 0.4 eV per atom on average, and a compound carries its elements' errors in proportion.", "The states at the Fermi level are averaged over about 0.1 eV.", "The formation energy is relative to double hcp La, ferromagnetic fcc Ni and diamond Ge."], "values": {"formation_energy_eV_per_atom": -0.558, "energy_above_hull_meV_per_atom": 34, "cohesive_energy_eV_per_atom": 4.84, "band_gap_eV": 0.0, "states_at_fermi_level_per_eV_per_atom": 0.63, "unenhanced_sommerfeld_coefficient_mJ_per_K2_per_mol_of_atoms": 1.48, "density_g_per_cm3": 7.56, "volume_Å3_per_atom": 18.06, "magnetic_order": "none", "dimensions_of_bonding": 3, "is_polar": false, "nearest_neighbours_Å": {"Ni–Ge": 2.41, "La–Ni": 2.91}, "neighbours": {"La": "8 Ni (2 at 2.91 and 6 at 3.12 Å) and 6 Ge at 3.42 Å", "Ni": "3 Ge at 2.41 Å, 3 Ni at 2.53 Å and 4 La (1 at 2.91 and 3 at 3.12 Å)", "Ge": "6 Ni at 2.41 Å and 6 La at 3.42 Å [icosahedron]"}, "lowest_mixture_of_other_formulas": [{"formula": "La2Ni9Ge", "space_group": "Cmmm", "share_of_atoms": 0.375, "formation_energy_eV_per_atom": -0.328, "structure_is_by_analogy": true}, {"formula": "La3Ni4Ge4", "space_group": "Immm", "share_of_atoms": 0.344, "formation_energy_eV_per_atom": -0.739, "structure_is_by_analogy": true}, {"formula": "LaNiGe", "space_group": "I4_1md", "share_of_atoms": 0.281, "formation_energy_eV_per_atom": -0.765, "structure_is_by_analogy": true}], "energy_above_that_mixture_meV_per_atom": 34}, "structure": {"cell": {"a": 4.111, "c": 9.868}, "sites": [["La", "2c", "1/3", "2/3", 0.25], ["Ni", "4f", "1/3", "2/3", 0.5448], ["Ge", "2a", 0, 0, 0]], "relaxed_in": "r²SCAN", "before_relaxation": {"source": "a calculated one from the Alexandria database", "space_group": "P6_3/mmc", "cell": {"a": 4.154, "c": 9.815}, "sites": [["La", "2c", "1/3", "2/3", 0.25], ["Ni", "4f", "1/3", "2/3", 0.5469], ["Ge", "2a", 0, 0, 0]]}}, "notes_on_the_results": {"notes": ["Another structure of this formula, one built by analogy with a form of LaNi₂Si, in space group R-3m, lies 7 meV per atom below the crystal. That structure has a formation energy of −0.565 eV per atom and 18.0 Å³ per atom, and is listed with 4 atoms in its primitive cell. On its own mesh of k-points, that structure's gap is zero in r²SCAN.", "No lower state came from starting with parallel or opposed spins."]}, "run_times": {"relaxation_and_ground_state": ["The learned potential PET-OMat, first guess at the structure, which DFT may not use (8 atoms): 11 s on 4 vCPUs (Intel Xeon).", "r²SCAN single point, 10 runs (8 atoms): from 7 s (324 k-points, light settings) to 25 s (324 k-points, spin-polarised, light settings) on 4 vCPUs, summing to 2.4 min.", "r²SCAN single point, 2 runs (16 atoms, 200 k-points, spin-polarised, light settings): 13 to 16 s each on 16 vCPUs (AMD EPYC).", "r²SCAN relaxation (8 atoms, 324 k-points, 5 steps): 16 s on 4 vCPUs (AMD EPYC).", "r²SCAN single point with band energies (8 atoms, 400 k-points, bands at 138 k-points): 17 s on 4 vCPUs (AMD EPYC).", "Together these used 20 vCPU-minutes."]}}